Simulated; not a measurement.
{"formula": "EuCd11", "space_group": "I4_1/amd", "property": "relaxed structure and formation energy", "method": {"name": "r²SCAN", "program": "dft", "known_error": "On alloys and other crystals with few anions or none in our tests, it missed measured formation enthalpies by 0.05 eV per atom and volumes by 1.5% on average. Its competing phases and elements may have used any of our builds. Put on one zero, their energies agreed within 0.13 meV per atom in nine of ten, but about one magnetic run in fifty ended in another state."}, "notes": ["A learned potential took the relaxation's first steps, and DFT finished it. No distortion of lower symmetry was looked for, except any that an order of spins or orbitals brings, so the crystal may be unstable against one.", "The hull is built from a list of measured and predicted phases of these elements, in the same method. Most of those were relaxed by a learned potential and then loosely by DFT, which in a few left the potential's cell as it was.", "The states at the Fermi level are averaged over about 0.1 eV.", "A label such as Cd1 counts that element's sites, in the structure's order.", "r²SCAN puts Eu's filled 4f levels too high, which narrows the gap of a compound of divalent Eu or closes it, and its volume can be 5% too small.", "r²SCAN can choose the wrong magnetic order in a metal."], "caution": "Some of these results are doubtful; see the notes after them.", "structure": {"origin_choice": 2, "cell": {"a": 11.944, "c": 7.671}, "sites": [["Eu", "4a", 0, 0.75, 0.125], ["Cd", "4b", 0, 0.25, 0.375], ["Cd", "8d", 0, 0, 0.5], ["Cd", "32i", 0.1205, 0.047, 0.1734]], "relaxed_in": "r²SCAN", "before_relaxation": {"source": "a calculated one from the Materials Project", "space_group": "I4_1/amd", "origin_choice": 2, "cell": {"a": 11.969, "c": 7.682}, "sites": [["Eu", "4a", 0, 0.75, 0.125], ["Cd", "4b", 0, 0.25, 0.375], ["Cd", "8d", 0, 0, 0.5], ["Cd", "32i", 0.1205, 0.0467, 0.1732]]}}, "values": {"formation_energy_eV_per_atom": -0.161, "energy_above_hull_meV_per_atom": 12, "cohesive_energy_eV_per_atom": 1.32, "band_gap_eV": 0.0, "states_at_fermi_level_per_eV_per_atom": 0.23, "unenhanced_sommerfeld_coefficient_mJ_per_K2_per_mol_of_atoms": 0.54, "density_g_per_cm3": 8.43, "volume_Å3_per_atom": 22.8, "magnetic_order": "ferromagnetic", "kind_of_order_is_decided_in_this_method": false, "net_moment_μB_per_formula_unit": 7.07, "dimensions_of_bonding": 3, "is_polar": false, "nearest_neighbours_Å": {"Cd–Cd": 2.88, "Eu–Cd": 3.63}, "neighbours": {"Eu": "18 Cd (8 at 3.63, 2 at 3.84 and 8 at 3.85 Å)", "Cd1": "12 Cd (4 at 3.14 and 8 at 3.22 Å) and 2 Eu at 3.84 Å", "Cd2": "10 Cd (4 at 2.93, 4 at 2.94 and 2 at 3.14 Å)", "Cd3": "10 Cd at 2.88 to 3.39 Å and 2 Eu at 3.63 and 3.85 Å"}, "lowest_mixture_of_other_formulas": [{"formula": "Eu2Cd17", "space_group": "P6_3/mmc", "share_of_atoms": 0.792, "formation_energy_eV_per_atom": -0.186, "structure_is_by_analogy": true}, {"formula": "Cd", "share_of_atoms": 0.208}], "energy_above_that_mixture_meV_per_atom": -13}, "notes_on_the_results": {"notes": ["Another state ties with parallel spins, which are shown by convention.", "The formation energy is relative to distorted bcc Eu (antiferromagnetic in r²SCAN) and hcp Cd.", "The crystal lies 12 meV per atom above another structure of this formula, one built by analogy with a form of PrCd₁₁, in space group Pm-3m. That structure has a formation energy of −0.173 eV per atom and 22.9 Å³ per atom, and is listed with 36 atoms in its primitive cell. On its own mesh of k-points, that structure's gap is zero in r²SCAN.", "The magnetic order is undecided, since the lowest states are too close to rank with confidence."]}, "run_times": {"relaxation_and_ground_state": ["r²SCAN single point (24 atoms, 3×3×3 k-mesh, spin-polarised): 32 s on 4 vCPUs (Intel Xeon).", "r²SCAN single point, 8 runs (spin-polarised): from 23 s (24 atoms, 96 k-points, light settings) to 6.9 min (48 atoms, 108 k-points, light settings) on 16 vCPUs, summing to 14 min.", "r²SCAN relaxation, 3 runs (24 atoms, spin-polarised): from 30 s (81 k-points, 5 steps) to 2.5 min (180 k-points, 4 steps) on 16 vCPUs, summing to 4.0 min.", "r²SCAN single point with band energies (24 atoms, 180 k-points, bands at 51 k-points, spin-polarised): 55 s on 16 vCPUs (AMD EPYC).", "Together these used 5.0 vCPU-hours."]}}